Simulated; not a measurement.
{"formula": "Ca2(SO4)2·H2O", "space_group": "C2", "property": "refractive index and optical absorption", "method": {"name": "r²SCAN by independent particles, moved to HSE06's gap, without excitons, local fields, phonons or spin–orbit coupling", "program": "dft", "known_error": "In our tests on 54 crystals with direct gaps over 1.2 eV, it missed the refractive index measured below the gap by 3% on average, while Abbe numbers were about a quarter too high, and absorption near the edge was often only half the measured."}, "notes": ["The onsets share the error of HSE06's gap. In our tests on 19 crystals other than halides to which it gave over 6 eV, HSE06 missed the measured gap, mostly an edge of absorption, by 0.65 eV on average, and was usually too narrow.", "The remaining notes are on the crystal's structure and ground state.", "The gap in r²SCAN is typically 20 to 30% too narrow, by our tests."], "structure": {"cell": {"a": 17.47, "b": 6.92, "c": 12.016, "beta": 133.64}, "sites": [["Ca", "2a", 0, 0, 0], ["Ca", "2b", 0, 0.4935, 0.5], ["Ca", "4c", 0.1644, 0.2912, 0.4004], ["Ca", "4c", 0.1621, 0.8376, 0.8789], ["H", "4c", -0.0288, 0.5743, 0.0275], ["H", "4c", 0.2355, 0.1238, 0.7878], ["H", "4c", 0.1748, 0.9837, 0.6493], ["S", "4c", 0.0796, 0.3297, 0.8545], ["S", "4c", 0.0863, 0.8093, 0.3626], ["S", "4c", 0.2472, 0.4948, 0.7479], ["O", "2a", 0, 0.6581, 0], ["O", "4c", 0.0113, 0.3249, 0.6852], ["O", "4c", 0.0127, 0.8901, 0.2056], ["O", "4c", 0.0089, 0.2838, 0.879], ["O", "4c", 0.0219, 0.7547, 0.3952], ["O", "4c", 0.128, 0.5205, 0.9201], ["O", "4c", 0.1658, 0.9596, 0.4747], ["O", "4c", 0.1653, 0.1855, 0.9304], ["O", "4c", 0.1477, 0.6448, 0.38], ["O", "4c", 0.1916, 1.0094, 0.7432], ["O", "4c", 0.1791, 0.1191, 0.2421], ["O", "4c", 0.1704, 0.6108, 0.7341], ["O", "4c", 0.1835, 0.372, 0.6084], ["O", "4c", 0.1876, 0.873, 0.1123]], "relaxed_in": "r²SCAN", "starting_structure": "a measured one from the Crystallography Open Database"}, "values": {"refractive_index_at_long_wavelengths": 1.6, "electronic_permittivity": 2.55, "refractive_index_at_589_nm": 1.61, "refractive_index_at_589_nm_by_polarisation": {"along b": 1.6, "at 4° from c": 1.6, "nearly perpendicular to the bc plane": 1.62}, "birefringence_at_long_wavelengths": 0.021, "birefringence_at_589_nm": 0.022, "abbe_number": 81, "onset_of_direct_absorption_at_1_per_μm_eV": 8.57, "onset_above_band_gap_eV": 0.71, "onset_of_direct_absorption_at_10_per_μm_eV": 9.11, "direct_absorption_at_589_nm_per_μm": 0, "efficiency_of_an_ideal_solar_cell_0.5_μm_thick_by_direct_absorption_percent": 0.0}, "measured": ["Measured: refractive index 1.55 (bassanite, at 589 nm, least principal value).", "Measured: refractive index 1.55 (bassanite, at 589 nm, in the basal plane).", "Measured: refractive index 1.55 (bassanite, at 589 nm, middle principal value).", "Measured: refractive index 1.586 (bassanite, single crystal, at 589 nm, along c)."], "ground_state": {"method": "r²SCAN", "program": "dft", "energy_above_hull_meV_per_atom": 9, "magnetic_order": "none"}, "notes_on_the_results": {"notes": ["Every transition is moved up by 1.19 eV, which makes the least direct gap 7.86 eV, as in HSE06. That is also its band gap.", "The transition across r²SCAN's least direct gap, at Γ, is weak: its Kane energy 2|p|²/m is 0.02 eV, as a mean over polarisations. The first transition at that point whose mean Kane energy is 1 eV or more lies 1.66 eV higher.", "Direct absorption that is under 1 per μm, but can still matter in a thick piece, begins at the least direct gap of 7.86 eV.", "Some polarisation reaches 1 per μm at 8.44 eV, and at 8.70 eV all of them do, a spread of 0.26 eV. The first polarisation lies at 55° from a and the last at 14° from c, 88° apart.", "Up to 15 eV, the mean ε₂, smoothed by 0.1 eV, has peaks of 2.9 at 10.0 eV and 4.3 at 12.1 eV."]}, "run_times": {"this_property": ["HSE06 single point with band energies (45 atoms, 16 k-points, bands at 4 k-points): 80 s on 16 vCPUs (Intel Xeon).", "r²SCAN single point with independent-particle optics (45 atoms, 36 k-points, 297 bands, k·p interpolation between the k-points): 2.0 min on 16 vCPUs (Intel Xeon).", "r²SCAN single point with independent-particle optics (45 atoms, 36 k-points, 1 k-point for the optics, 121 empty bands): 38 s on 16 vCPUs (Intel Xeon).", "Together these used 64 vCPU-minutes."]}}